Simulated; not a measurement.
{"property": "hyperfine couplings of a paramagnetic defect, as ESR and ENDOR would see them", "host": "monoclinic ZrO₂", "formula": "ZrO2", "defect": "Se on a site of O", "symbol": "Se_O", "charge": 1, "spin_S": "1/2", "lies_on": "site 2 of O's 2 kinds (3 Zr at a mean 2.09 Å in the crystal)", "method": "Every coupling is calculated by DFT, and not measured, in the plane-wave PAW program VASP 6.6.1 (a patched build), with the tensors as in Szász, Hornos, Marsman and Gali (Phys. Rev. B 88, 075202). Each is under its method's name: the screened hybrid HSE06; DD-PBE0, an unscreened hybrid with a share of 1/ε∞ = 0.206 of exact exchange (with ε∞ from r²SCAN in our DFT code); the meta-GGA r²SCAN; or the GGA PBEsol. With less exact exchange a trapped carrier tends to spread further. The cell has 144 sites, on r²SCAN's lattice from our DFT code, with the Γ point alone, a cutoff of 400 eV and the PAW files O, Se_GW and Zr_sv_GW. The starting structure and the spin came from an earlier search over sites, shapes and spins, in r²SCAN and HSE06 in our DFT code. HSE06 relaxed it at that spin, aiming at forces under 0.05 eV/Å. Each method was then made self-consistent at that one structure and spin, from HSE06's orbitals. The contact term includes VASP's perturbative term for the core's polarisation at O, which VASP finds with a GGA's potential in every method. It leaves out the frozen core's polarisation at Se and Zr. The calculation is scalar-relativistic, with no spin–orbit coupling, and so has no g shift and no orbital term. It has no vibrations either. Nuclear spins, moments and abundances are from EasySpin's table, after Stone (IAEA INDC(NDS)-0658 and 0650).", "lab_check": "For nuclei other than transition-metal guests' own, the method passed its check against 73 measured couplings of 45 centres: HSE06's median error in a coupling's size was 7%, with 65 within 30%. DD-PBE0's was 7%, r²SCAN's 10% and PBEsol's 19%. HSE06's median error in 16 measured quadrupole couplings' sizes was 8%, and 58 of 71 centres had the point group of their source's model. Signs weren't checked, and many of the measured values were read from abstracts or from others' tables. Another 8 measured centres have no finished calculation.", "known_error": "In tests in HSE06 on a few centres, the largest coupling of the atom with the most spin changed by up to 7% in a cell twice as large (5 centres, in SiC, AlN, Si₃N₄ and HfO₂), by up to 3% with a higher cutoff and finer grids (9 centres), and by under 1% when relaxed further (10). In the first two of those tests, weaker couplings changed by up to 11% and 6%. All of those were at the Γ point. For five more centres in smaller cells of InGaZnO₄, In₂O₃ and ZnO, three of them at a mean-value point, the higher cutoff and finer grids changed none by over 4%. In narrower gaps the spin reaches further, and the errors are larger: for Se⁺ in Si, in PBEsol, 512 sites on a mesh changed the nearest Si's coupling by about 20%, and a weaker one by over a factor of two. Each PAW file was tested on a few small radicals or free ions, against all-electron X2C in PySCF in the same functional, with the coupling's operator by our own code. Each isotope below has VASP's error in a for the worst test with s-like spin, and for the worst with pure p or d spin, whose a comes from polarisation alone, where there was such a test. Those errors are percentages of the all-electron HSE06 value, and a positive one lies on the side away from zero. With p or d spin, much of r²SCAN's and PBEsol's difference from HSE06 in a is this error in the core's treatment, so b and the atoms' spins compare the functionals more fairly. The field gradients weren't tested in that way. Quadrupole couplings of B, Zn, Ga, Ge and In may be somewhat off. Searching 47 defects again, with three times the random moves, found a state that was over 0.1 eV lower at 5 of their 154 stable charges (3%), all in oxides.", "definitions": "Couplings are for H = S·A·I, with the state's whole spin S, and include the sign of the isotope's magnetic moment. The isotropic part a is the contact term. The axial part b is half of the dipolar principal value of largest size, so an axial tensor has a + 2b along its axis and a − b across it. At g = 2, 28.0 MHz splits a line by 1 mT. Vzz is the electric field gradient's principal value of largest size, and η is |Vxx − Vyy|/|Vzz|. In the methods other than HSE06, b and Vzz are from the principal values whose axes lie nearest to HSE06's. An atom's spin is the net spin, in electrons, of all the space that is nearer to it than to any other atom, so a vacancy's is shared among its neighbours. The parts by angular momentum are those within its PAW sphere, which misses much of a diffuse orbital and can take in some of a neighbour's. Places are in Å from the defect's middle. They and the axes are in the Cartesian frame of the primitive cell below. A small v is a vacancy.", "notes": ["In the search this charge was never the lowest, at any Fermi level in the gap, so it would be seen only out of equilibrium, as after light or irradiation.", "A list of an atom's neighbours stops at twelve, so more can lie within its range of lengths.", "A small a of Zr is rough, and wasn't used in finding the point group. The couplings were calculated with VASP's fine grid doubled. "], "structure_in_HSE06": {"in_words": "One Se lies between the sites, with 8 O at 2.42 to 3.02 Å and 4 Zr at 2.52 to 2.95 Å. A 3-fold site of O is empty, 1.07 Å from the Se.", "atoms_as_element_x_y_z_spin": ["Se 0.13 -0.24 -0.46 0.54", "Zr 0.64 -0.47 2.44 0.03", "Zr 1.26 2.03 -0.32 0.03", "Zr -2.20 -0.96 0.18 0.00", "O 0.42 1.30 -2.30 0.22", "O 2.09 0.78 1.39 0.01", "O -1.14 -1.46 2.02 0.03", "O -0.88 -2.61 -0.44 0.04", "O -0.55 1.08 3.01 0.00", "Zr 1.50 -0.42 -2.88 -0.01", "O -0.63 2.82 -0.51 0.01", "O 1.70 -1.98 1.15 0.06", "O 2.22 -1.93 -1.50 0.00", "O 2.74 0.71 -1.27 0.00", "O -2.61 0.61 -1.23 0.02"]}, "spin_on_all_atoms_by_element": {"HSE06": {"O": 0.42, "Se": 0.54, "Zr": 0.04}, "DD-PBE0": {"O": 0.42, "Se": 0.53, "Zr": 0.05}, "r²SCAN": {"O": 0.44, "Se": 0.51, "Zr": 0.05}, "PBEsol": {"O": 0.46, "Se": 0.47, "Zr": 0.07}}, "isotopes": {"⁷⁷Se": {"I": "1/2", "γ/2π_MHz/T": 8.157, "natural_abundance_percent": 7.63, "tests_on_radicals": {"with s-like spin": {"all_electron_a_in_HSE06_MHz": 1098, "VASP's_error_percent": {"HSE06": 2, "r²SCAN": -3, "PBEsol": 5}}, "with pure p spin": {"all_electron_a_in_HSE06_MHz": -26.3, "VASP's_error_percent": {"HSE06": 36, "r²SCAN": 220, "PBEsol": -86}}, "VASP's_error_in_b_in_HSE06_percent": 2}}, "¹⁷O": {"I": "5/2", "γ/2π_MHz/T": -5.774, "Q_barn": -0.0256, "natural_abundance_percent": 0.038, "tests_on_radicals": {"with s-like spin": {"all_electron_a_in_HSE06_MHz": -275, "VASP's_error_percent": {"HSE06": 3, "r²SCAN": 15, "PBEsol": 6}}, "with pure p spin": {"all_electron_a_in_HSE06_MHz": -58.8, "VASP's_error_percent": {"HSE06": 5, "r²SCAN": 69, "PBEsol": 19}}, "VASP's_error_in_b_in_HSE06_percent": 2}}, "⁹¹Zr": {"I": "5/2", "γ/2π_MHz/T": -3.975, "Q_barn": -0.176, "natural_abundance_percent": 11.22, "tests_on_radicals": {"with pure d spin": {"all_electron_a_in_HSE06_MHz": 241, "VASP's_error_percent": {"HSE06": 16, "r²SCAN": 58}}, "with s-like spin": {"all_electron_a_in_HSE06_MHz": -255, "VASP's_error_percent": {"HSE06": -12, "r²SCAN": -9, "PBEsol": -10}}, "VASP's_error_in_b_in_HSE06_percent": 0}}}, "about_the_shells": "No symmetry was imposed on the runs. The approximate point group has those of the crystal's operations that keep the nearby atoms within 0.07 Å (0.2 Å in a flexible network, if its bonds match), and the main spins and their couplings within 15%, in HSE06 or on a mesh if one was run. Spins and tensors are averaged over it, since the supercell and its k-point often have less symmetry than the defect. Where they split like nuclei by more than that, the group found is too low. A shell is the nuclei of one element that lie about as far from the defect's middle and whose principal values match within about 5% of the largest, by symmetry or by chance. Its values are their mean, and its place, neighbours and axis are those of one of them. Only the defect's own atoms, those with the most spin and the most strongly coupled are given, and none that lies nearly as close to the defect's image in the next cell. The values are for one frozen structure, whose spin can be gathered on fewer atoms than ESR finds. A real centre that hops or tunnels between like distortions shows their average, and one on another of the host's sites may differ.", "approximate_point_group": "C1", "shells": [{"nucleus": "⁷⁷Se", "count": 1, "role": "the defect's own and the one with the most spin in HSE06", "place_Å": "0.13 -0.24 -0.46", "spin_on_each_atom": {"HSE06": 0.538, "DD-PBE0": 0.53, "r²SCAN": 0.513, "PBEsol": 0.475}, "spin_in_its_sphere_in_HSE06": {"s": 0.008, "p": 0.381, "d": 0.005}, "isotropic_a_MHz": {"HSE06": 17.8, "r²SCAN": 55.4}, "axial_b_MHz": {"HSE06": 318, "DD-PBE0": 314, "r²SCAN": 307, "PBEsol": 280}, "principal_values_in_HSE06_MHz": [654, -303, -298], "axis_of_b_in_HSE06": "-0.25 0.75 -0.61"}, {"nucleus": "¹⁷O", "count": 1, "place_Å": "0.42 1.31 -2.30", "from_the_nearest_atom_with_the_most_spin_Å": 2.42, "neighbours": "3 Zr at 2.06 to 2.27 Å", "spin_on_each_atom": {"HSE06": 0.222, "DD-PBE0": 0.221, "r²SCAN": 0.219, "PBEsol": 0.21}, "spin_in_its_sphere_in_HSE06": {"s": 0.007, "p": 0.191}, "isotropic_a_MHz": {"HSE06": -48.2, "DD-PBE0": -45.0, "r²SCAN": -56.3, "PBEsol": -32.1}, "core's_part_of_a_in_HSE06_MHz": 31.9, "axial_b_MHz": {"HSE06": -36.9, "DD-PBE0": -36.5, "r²SCAN": -36.0, "PBEsol": -32.8}, "principal_values_in_HSE06_MHz": [-122, -11.6, -11.0], "axis_of_b_in_HSE06": "-0.29 -0.60 0.74", "quadrupole_coupling_eQVzz/h_MHz": {"HSE06": -2.18, "DD-PBE0": -2.18, "r²SCAN": -2.19, "PBEsol": -2.11}, "η_in_HSE06": 0.42}, {"nucleus": "¹⁷O", "count": 1, "place_Å": "1.70 -1.98 1.15", "from_the_nearest_atom_with_the_most_spin_Å": 2.85, "neighbours": "4 Zr at 2.18 to 2.28 Å", "spin_on_each_atom": {"HSE06": 0.061, "DD-PBE0": 0.062, "r²SCAN": 0.064, "PBEsol": 0.066}, "spin_in_its_sphere_in_HSE06": {"s": 0.003, "p": 0.044}, "isotropic_a_MHz": {"HSE06": -24.6, "DD-PBE0": -23.9, "r²SCAN": -27.2, "PBEsol": -20.1}, "core's_part_of_a_in_HSE06_MHz": 7.18, "axial_b_MHz": {"HSE06": -8.78, "DD-PBE0": -8.86, "r²SCAN": -9.32, "PBEsol": -9.2}, "principal_values_in_HSE06_MHz": [-42.2, -15.9, -15.8], "axis_of_b_in_HSE06": "-0.57 0.61 -0.55", "quadrupole_coupling_eQVzz/h_MHz": {"HSE06": -0.65, "DD-PBE0": -0.65, "r²SCAN": -0.66, "PBEsol": -0.68}, "η_in_HSE06": 0.32}, {"nucleus": "¹⁷O", "count": 1, "place_Å": "-0.88 -2.61 -0.44", "from_the_nearest_atom_with_the_most_spin_Å": 2.58, "neighbours": "3 Zr at 2.09 to 2.20 Å", "spin_on_each_atom": {"HSE06": 0.044, "DD-PBE0": 0.045, "r²SCAN": 0.049, "PBEsol": 0.052}, "spin_in_its_sphere_in_HSE06": {"s": 0.002, "p": 0.035}, "isotropic_a_MHz": {"HSE06": -12.1, "DD-PBE0": -11.6, "r²SCAN": -14.1, "PBEsol": -9.39}, "core's_part_of_a_in_HSE06_MHz": 5.86, "axial_b_MHz": {"HSE06": -7.18, "DD-PBE0": -7.32, "r²SCAN": -8.05, "PBEsol": -7.99}, "principal_values_in_HSE06_MHz": [-26.5, -5.02, -4.8], "axis_of_b_in_HSE06": "0.57 0.80 0.19", "quadrupole_coupling_eQVzz/h_MHz": {"HSE06": -1.32, "DD-PBE0": -1.28, "r²SCAN": -1.15, "PBEsol": -1.08}, "η_in_HSE06": 0.67}, {"nucleus": "⁹¹Zr", "count": 1, "place_Å": "1.26 2.03 -0.32", "from_the_nearest_atom_with_the_most_spin_Å": 2.54, "neighbours": "6 O at 2.05 to 2.28 Å and 1 Se at 2.54 Å", "spin_on_each_atom": {"HSE06": 0.029, "DD-PBE0": 0.029, "r²SCAN": 0.031, "PBEsol": 0.032}, "spin_in_its_sphere_in_HSE06": {"s": 0.004, "p": 0.002, "d": 0.014, "f": 0.001}, "isotropic_a_MHz": {"HSE06": -15.3, "DD-PBE0": -14.8, "r²SCAN": -15.1, "PBEsol": -14.3}, "axial_b_MHz": {"HSE06": -4.86, "DD-PBE0": -4.89, "r²SCAN": -4.92, "PBEsol": -5.01}, "principal_values_in_HSE06_MHz": [-25.0, -10.8, -10.0], "axis_of_b_in_HSE06": "0.49 0.85 -0.18", "quadrupole_coupling_eQVzz/h_MHz": {"HSE06": 32.1, "DD-PBE0": 32.2, "r²SCAN": 32.0, "PBEsol": 32.0}, "η_in_HSE06": 0.84}, {"nucleus": "¹⁷O", "count": 1, "place_Å": "-1.14 -1.46 2.02", "from_the_nearest_atom_with_the_most_spin_Å": 3.04, "neighbours": "3 Zr at 2.09 to 2.18 Å", "spin_on_each_atom": {"HSE06": 0.028, "DD-PBE0": 0.028, "r²SCAN": 0.028, "PBEsol": 0.03}, "spin_in_its_sphere_in_HSE06": {"s": 0.001, "p": 0.018}, "isotropic_a_MHz": {"HSE06": -7.0, "DD-PBE0": -6.69, "r²SCAN": -8.17, "PBEsol": -5.19}, "core's_part_of_a_in_HSE06_MHz": 3.04, "axial_b_MHz": {"HSE06": -3.91, "DD-PBE0": -3.93, "r²SCAN": -4.07, "PBEsol": -4.01}, "principal_values_in_HSE06_MHz": [-14.8, -3.11, -3.07], "axis_of_b_in_HSE06": "-0.33 -0.32 0.89", "quadrupole_coupling_eQVzz/h_MHz": {"HSE06": 1.63, "DD-PBE0": 1.57, "r²SCAN": 1.38, "PBEsol": 1.29}, "η_in_HSE06": 0.34}, {"nucleus": "¹⁷O", "count": 1, "place_Å": "-2.61 0.61 -1.23", "from_the_nearest_atom_with_the_most_spin_Å": 2.96, "neighbours": "4 Zr at 2.14 to 2.36 Å", "spin_on_each_atom": {"HSE06": 0.018, "DD-PBE0": 0.018, "r²SCAN": 0.019, "PBEsol": 0.02}, "spin_in_its_sphere_in_HSE06": {"s": 0.001, "p": 0.013}, "isotropic_a_MHz": {"HSE06": -9.34, "DD-PBE0": -9.15, "r²SCAN": -10.1, "PBEsol": -8.35}, "core's_part_of_a_in_HSE06_MHz": 2.04, "axial_b_MHz": {"HSE06": -2.71, "DD-PBE0": -2.73, "r²SCAN": -2.94, "PBEsol": -2.87}, "principal_values_in_HSE06_MHz": [-14.8, -6.7, -6.56], "axis_of_b_in_HSE06": "0.95 -0.23 0.21", "quadrupole_coupling_eQVzz/h_MHz": {"HSE06": -0.91, "DD-PBE0": -0.89, "r²SCAN": -0.86, "PBEsol": -0.83}, "η_in_HSE06": 0.73}, {"nucleus": "⁹¹Zr", "count": 1, "place_Å": "0.64 -0.47 2.44", "from_the_nearest_atom_with_the_most_spin_Å": 2.95, "neighbours": "6 O at 2.03 to 2.25 Å and 1 Se at 2.95 Å", "spin_on_each_atom": {"HSE06": 0.027, "DD-PBE0": 0.028, "r²SCAN": 0.026, "PBEsol": 0.029}, "spin_in_its_sphere_in_HSE06": {"s": 0.002, "p": 0.001, "d": 0.009}, "isotropic_a_MHz": {"HSE06": -5.93, "DD-PBE0": -5.71, "r²SCAN": -5.38, "PBEsol": -5.84}, "axial_b_MHz": {"HSE06": -2.83, "DD-PBE0": -2.85, "r²SCAN": -2.87, "PBEsol": -2.79}, "principal_values_in_HSE06_MHz": [-11.6, -3.29, -2.9], "axis_of_b_in_HSE06": "0.31 -0.28 0.91", "quadrupole_coupling_eQVzz/h_MHz": {"HSE06": -47.8, "DD-PBE0": -47.5, "r²SCAN": -47.0, "PBEsol": -45.2}, "η_in_HSE06": 0.71}], "agreement_between_methods": {"about": "Each is against HSE06. The overlap is 1 − Σ|s − s′|/Σ(|s| + |s′|) over all atoms, and is 1 where their spins are the same. The counts and the mean are over the shells above that have a principal value of 5 MHz or more in HSE06, and the mean is of the changes' sizes, in the principal value whose axis lies nearest to that of HSE06's largest. DD-PBE0 has nearly HSE06's share of exact exchange in this host, so their agreement is little test.", "DD-PBE0": {"overlap_of_the_atoms'_spins": 0.99, "shells_with_the_same_sign_of_a": "7 of 8", "same_strongest_shell": true, "mean_change_in_the_largest_principal_value_percent": 2}, "r²SCAN": {"overlap_of_the_atoms'_spins": 0.97, "shells_with_the_same_sign_of_a": "8 of 8", "same_strongest_shell": true, "mean_change_in_the_largest_principal_value_percent": 7}, "PBEsol": {"overlap_of_the_atoms'_spins": 0.93, "shells_with_the_same_sign_of_a": "8 of 8", "same_strongest_shell": true, "mean_change_in_the_largest_principal_value_percent": 8}}, "host_crystal": {"space_group": "P2_1/c", "primitive_cell_Å": ["5.1534 0.0000 -0.0098", "0.0000 5.2249 0.0000", "-0.8617 0.0000 5.2606"], "supercell_matrix": [[-1, -2, -1], [1, -2, 1], [-2, 1, 1]], "nearest_image_Å": 12.5}, "run_times": ["a rough start in PBEsol or PBEsol+U, an HSE06 relaxation, and the couplings in HSE06 and then in the three other methods, in VASP (144 atoms): 9,422 s on 16 vCPUs (Intel Xeon)."]}